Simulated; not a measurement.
{"formula": "Ni0.875Mg0.125O", "space_group": "Fm-3m", "property": "random alloy", "of": {"alloy": "Ni1-xMgxO", "x": 0.125}, "method": {"name": "r²SCAN+U (U = 2.4 eV on Ni) on a special quasirandom cell of 64 atoms, at 0 K and without the entropy of mixing; the gap is HSE06's without spin–orbit coupling, from that cell's highest filled level to its lowest empty one", "program": "The DFT code, and icet 4.0 for the arrangement", "known_error": "In our tests on 44 magnetic insulators of 3d metals, HSE06 missed the measured gap, mostly an edge of absorption, by 0.7 eV on average, and was usually too wide."}, "notes": ["The gap is that of one small arrangement, whose outermost levels may lie on a few atoms, so it can differ in a larger cell.", "The cell's spins were started in the antiferromagnetic order that was found for NiO. No other start was tried, so a lower state may exist, and a real alloy's spins may be disordered. The mixing energy is taken from each end member's own lowest state, which for MgO has no moments.", "r²SCAN+U can choose the wrong magnetic order for an end member, or give one to a crystal that really has none.", "The cell holds only 4 Mg atoms, so it is a rough stand-in for a random alloy.", "The distances are means over each shared site's 6 nearest atoms.", "The formation energy is relative to hcp Mg, Ni's fitted energy and O₂'s fitted energy.", "Our list of phases has no other structure of this formula, so none was compared."], "values": {"band_gap_eV": 4.6, "mixing_energy_meV_per_atom": -3.2, "interaction_parameter_eV_per_shared_site": -0.058, "formation_energy_eV_per_atom": -1.463, "net_spin_moment_μB_per_atom": 0.0, "mean_sizes_of_spin_moments_in_atomic_spheres_μB": {"Ni": 1.66}, "density_g_per_cm3": 6.38, "volume_Å3_per_atom": 9.16, "volume_above_vegards_law_percent": -0.1, "mean_nearest_neighbour_distances_Å": {"Ni–O": 2.09, "Mg–O": 2.09}}, "structure": {"cell": {"a": 4.185}, "sites": [[{"Ni": 0.875, "Mg": 0.125}, "4a", 0, 0, 0], ["O", "4b", 0.5, 0.5, 0.5]], "relaxed_in": "r²SCAN+U", "starting_structure": "one between the relaxed NiO and MgO, both begun in the structure of NiO, which is a measured one from the Crystallography Open Database"}, "ground_state": {"method": "r²SCAN+U", "program": "dft", "energy_above_hull_meV_per_atom": 3}, "notes_on_the_results": {"notes": ["Among measured and predicted phases the hull is of NiO (Fm-3m) and MgNi3O4 (Pm-3m), and lies 6 meV per atom below the end members in this structure, from which the mixing energy is taken.", "The structure is the supercell's average, in NiO's symmetry, and the atoms lie up to 0.02 Å from its sites. A learned potential took the relaxation's first steps, and DFT finished it."]}, "run_times": {"this_property": ["r²SCAN+U single point, 10 runs: from 2 s (2 atoms, 8×8×8 k-mesh, spin-polarised) to 8 s (4 atoms, 1,323 k-points, spin-polarised) on 4 vCPUs, summing to 35 s.", "r²SCAN+U single point (64 atoms, 96 k-points, spin-polarised): 11 min on 32 vCPUs (AMD EPYC).", "r²SCAN+U relaxation, 2 runs (spin-polarised, 5 steps): 5 s (2 atoms, 8×8×8 k-mesh) and 8 s (4 atoms, 256 k-points) on 4 vCPUs (Intel Xeon).", "r²SCAN+U relaxation (64 atoms, 3×3×3 k-mesh, spin-polarised, 4 steps): 11 min on 16 vCPUs (AMD EPYC).", "r²SCAN+U single point with band energies, 2 runs (4 atoms, 1,323 k-points, spin-polarised): 9 s (bands at 156 k-points) and 9 s (bands at 35 k-points) on 4 vCPUs (Intel Xeon).", "r²SCAN+U single point with band energies, 4 runs (64 atoms, 96 k-points, spin-polarised): from 46 min (bands at 48 k-points) to 1.7 h (bands at 67 k-points) on 16 vCPUs (AMD EPYC), summing to 4.6 h.", "The learned potential PET-MAD, first guess at the structure, which DFT may not use (2 atoms): 14 s on 4 vCPUs (AMD EPYC).", "r²SCAN single point, 3 runs (2 atoms): from 1 s (8×8×8 k-mesh, spin-polarised) to 2 s (2,000 k-points) on 4 vCPUs (Intel Xeon), summing to 5 s.", "r²SCAN relaxation, 3 runs (2 atoms): from 1 s (8×8×8 k-mesh, 4 steps) to 2 s (6×6×6 k-mesh, 6 steps) on 4 vCPUs (Intel Xeon), summing to 4 s.", "r²SCAN single point with band energies, 2 runs (2 atoms, 2,000 k-points): 1 s (bands at 108 k-points) and 2 s (bands at 2 k-points) on 4 vCPUs (Intel Xeon).", "The learned potential PET-OMat, relaxations of the shaken end members, with the choice of their supercell (64 atoms): 29 s on 4 vCPUs (AMD EPYC).", "icet and the learned potential PET-OMat, search for a special quasirandom structure, and its relaxation to start DFT from (64 atoms): 42 s on 4 vCPUs (AMD EPYC).", "HSE06 single point with band energies (64 atoms, 8 k-points, bands at 3 k-points, spin-polarised): 15 min on 32 vCPUs (AMD EPYC).", "Together these used 91 vCPU-hours.", "Its runs, timed or not, include those on its pure end members."]}}